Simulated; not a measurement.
{"formula": "Na3Ca2NpSe6", "space_group": "C2/m", "property": "refractive index and optical absorption", "method": {"name": "r²SCAN+rVV10 by independent particles, moved to HSE06's gap, without excitons, local fields, phonons or spin–orbit coupling", "program": "dft", "known_error": "We have no test on magnets, and in our tests on 54 other crystals with direct gaps over 1.2 eV, it missed the refractive index measured below the gap by 3% on average."}, "notes": ["In a magnet one shift for all transitions is crude, and those within an ion's own shell, which colour many such crystals, are missing. With Np, spin–orbit coupling could lower the edge by anything from almost nothing to about 1.2 eV, and no value from this spectrum is corrected for that. If p, d or f levels of Np form a band edge, spin–orbit coupling mixes them, which can brighten a weak or forbidden transition, though not one that parity forbids, and can shrink the spread between polarisations. r²SCAN+rVV10 misplaces the f levels of Np, so the transitions from or to them are unreliable.", "Spin–orbit coupling, which is left out, splits a partly filled f shell, and may change the gap and this spectrum markedly.", "The onsets share the error of HSE06's gap. We have no test on such magnets, and in our tests on four magnetic dioxides of actinides HSE06 missed the measured gap by 0.3 eV on average.", "The remaining notes are on the crystal's structure and ground state.", "A partly filled 5f shell has several states in r²SCAN, and a calculation can end in one that is up to 0.1 eV per atom above the lowest, with another gap and another ranking of the magnetic orders.", "The ground state's moments on neptunium are the spins alone, without the orbital moments that spin–orbit coupling brings. The real moments on neptunium, and their order, may be quite different, or they may vanish.", "r²SCAN puts the filled 5f levels of neptunium too high and the empty ones too low, so the real gap may be much wider than r²SCAN's.", "r²SCAN+rVV10 can choose the wrong magnetic order, or give one to a crystal that really has none."], "structure": {"cell": {"a": 7.169, "b": 12.436, "c": 7.262, "beta": 109.25}, "sites": [["Na", "2a", 0, 0, 0], ["Na", "4g", 0, 0.3298, 0], ["Ca", "4h", 0, 0.1671, 0.5], ["Np", "2d", 0, 0.5, 0.5], ["Se", "4i", 0.264, 0, 0.7319], ["Se", "8j", 0.2365, 0.3422, 0.7353]], "relaxed_in": "r²SCAN+rVV10", "starting_structure": "a calculated one from the Alexandria database"}, "values": {"refractive_index_at_long_wavelengths": 2.51, "electronic_permittivity": 6.32, "refractive_index_at_589_nm": 2.81, "refractive_index_at_589_nm_by_polarisation": {"at 33° from a": 2.67, "at 13° from c": 2.67, "along b": 3.07}, "birefringence_at_long_wavelengths": 0.154, "birefringence_at_589_nm": 0.4, "abbe_number": null, "onset_of_direct_absorption_at_1_per_μm_eV": 1.44, "onset_above_band_gap_eV": 0.31, "onset_of_direct_absorption_at_10_per_μm_eV": 1.89, "direct_absorption_at_589_nm_per_μm": 15, "efficiency_of_an_ideal_solar_cell_0.5_μm_thick_by_direct_absorption_percent": 23.7}, "ground_state": {"method": "r²SCAN+rVV10", "program": "dft", "energy_above_hull_meV_per_atom": 22, "magnetic_order": "antiferromagnetic"}, "notes_on_the_results": {"notes": ["Every transition is moved up by 0.57 eV, which makes the least direct gap 1.27 eV, as in HSE06. The band gap in HSE06 is 1.13 eV, and without phonons nothing is absorbed between the two.", "The transition across r²SCAN+rVV10's least direct gap is forbidden or nearly so: its Kane energy 2|p|²/m is under 0.01 eV. No transition at that point up to 3.0 eV higher has a mean Kane energy of 1 eV.", "Some polarisation reaches 1 per μm at 1.41 eV, and at 1.57 eV all of them do, a spread of 0.16 eV. The first polarisation lies along b and the last along a, 90° apart.", "Up to 8 eV, the mean ε₂, smoothed by 0.1 eV, has peaks of 4.1 at 2.1 eV, 4.5 at 2.9 eV and 5.1 at 5.4 eV.", "Light of 589 nm lies above the direct gap, so the index there is the real part of a complex one, which we haven't tested and which can change fast with the wavelength. The mean index doesn't rise from 656 nm to 486, where it is 3.13 and 2.60, so it has no Abbe number.", "Sunlight (AM1.5G) offers 43.4 mA/cm² above the band gap of 1.13 eV, of which a film 500 nm thick on a mirror, with no reflection at its front, absorbs 31.1 by direct transitions. With only the radiative loss of a perfect absorber with that gap, a film's efficiency would be 23.7%."]}, "run_times": {"this_property": ["HSE06 single point with band energies, 2 runs (24 atoms, 12 k-points, bands at 9 k-points, spin-polarised): 12 to 31 min each on 32 vCPUs.", "PBEsol+U single point, 2 runs (24 atoms, 4 k-points, spin-polarised): 28 to 57 s each on 4 vCPUs (Intel Xeon).", "PBEsol+U search for the lowest filling of the orbitals (24 atoms, 4 k-points, spin-polarised, light settings): 2.9 min on 4 vCPUs (AMD EPYC).", "r²SCAN+rVV10 single point with independent-particle optics, 2 runs (24 atoms, 80 k-points, spin-polarised): 3.3 min (1 k-point for the optics, 80 empty bands) and 80 min (155 empty bands, k·p interpolation between the k-points) on 16 vCPUs.", "Together these used 46 vCPU-hours."]}}